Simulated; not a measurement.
{"series": "on hydroxylated β-Ga₂O₃(010), with 5.8 terminal OH and 5.8 bridging OH per nm²: TiL₄ binds at O–H and loses L as HL", "what_changes": "the ligand L", "about": "These values are gathered from the members' own records, and the series may have further members that aren't given here. A pair of members is compared in the methods that have both. The methods disagree on it if two put it in opposite orders, each by more than any stated margin, and it's otherwise too close to tell if one is within that margin. Signs are counted likewise. A percentage is null where the mean size is within the margin. Agreement between methods doesn't show that they're right.", "quantities": [{"quantity": "the barrier from the lowest earlier minimum on the surface to the saddle, in eV", "methods_and_checks": ["Plane-wave PAW DFT on slabs in the DFT code, with no zero-point terms. A learned potential proposed the structures, r²SCAN+rVV10 converged them, and any other method is a single point on those. This sort of step missed our check against measurements. Against 4 measured apparent activation energies, of silanes with silica's OH and of water with Al–CH₃, with zero-point terms added, r²SCAN+rVV10 was off by 0.27 eV on average (31% of their mean size), and too low in 2. On the same structures the error was 0.26 eV (30%) in HSE06-D3(BJ), 0.28 eV (33%) in rev-vdW-DF2, 0.48 eV (56%) in RPBE. Of 5 differences over 0.3 eV between those cases, r²SCAN+rVV10 had the right sign in 3, and was off by 0.45 eV (55%) on average. One reference was measured in supercritical CO₂, and one is our slope through two measured rates. No barrier of a metal precursor, or on a nitride, was checked. As a rough test of energies, one molecule's ligand exchanges in r²SCAN+rVV10 released this share of a whole cycle's measured heat, which includes the film's condensation: 72% for Al₂O₃. RPBE has no dispersion term, so can put a state that dispersion binds, as it does a large adsorbed molecule, far too high. The methods' agreement is therefore also counted without it."], "members": [{"member": "Cl", "note": "Its own record lists a doubt. Its barrier is out of a deeper well, in which a ligand has passed to the surface.", "r²SCAN+rVV10": 0.67, "HSE06-D3(BJ)": 0.72, "rev-vdW-DF2": 0.54, "RPBE": 0.58, "ωB97M-V": 0.82}, {"member": "NMe₂", "note": "Its own record lists a doubt.", "r²SCAN+rVV10": 0.07, "HSE06-D3(BJ)": 0.11, "rev-vdW-DF2": 0.07, "RPBE": 0.25, "ωB97M-V": 0.17}, {"member": "OiPr", "note": "Its own record lists a doubt. Its largest rise ends at a product far above its lowest.", "r²SCAN+rVV10": 0.08, "HSE06-D3(BJ)": 0.11, "rev-vdW-DF2": 0.07, "RPBE": 0.11, "ωB97M-V": 0.13}], "agreement": {"margin": 0.03, "all methods but RPBE": {"on_each_member's_sign": {"agree": 3, "disagree": 0}, "on_each_pair's_order": {"agree": 2, "disagree": 0, "too_close_to_tell": 1}}, "all methods": {"on_each_member's_sign": {"agree": 3, "disagree": 0}, "on_each_pair's_order": {"agree": 2, "disagree": 0, "too_close_to_tell": 1}}, "HSE06-D3(BJ) against r²SCAN+rVV10": {"on_each_member's_sign": {"agree": 3, "disagree": 0}, "on_each_pair's_order": {"agree": 2, "disagree": 0, "too_close_to_tell": 1}, "mean_difference": 0.04, "mean_absolute_difference_as_percent_of_the_mean_size": 14.6, "mean_absolute_difference_in_changes_between_members_as_percent_of_their_mean_size": 3.3}, "rev-vdW-DF2 against r²SCAN+rVV10": {"on_each_member's_sign": {"agree": 3, "disagree": 0}, "on_each_pair's_order": {"agree": 2, "disagree": 0, "too_close_to_tell": 1}, "mean_difference": -0.0467, "mean_absolute_difference_as_percent_of_the_mean_size": 17.1, "mean_absolute_difference_in_changes_between_members_as_percent_of_their_mean_size": 21.7}, "ωB97M-V against r²SCAN+rVV10": {"on_each_member's_sign": {"agree": 3, "disagree": 0}, "on_each_pair's_order": {"agree": 2, "disagree": 0, "too_close_to_tell": 1}, "mean_difference": 0.1, "mean_absolute_difference_as_percent_of_the_mean_size": 36.6, "mean_absolute_difference_in_changes_between_members_as_percent_of_their_mean_size": 16.7}, "RPBE against r²SCAN+rVV10": {"on_each_member's_sign": {"agree": 3, "disagree": 0}, "on_each_pair's_order": {"agree": 2, "disagree": 0, "too_close_to_tell": 1}, "mean_difference": 0.04, "mean_absolute_difference_as_percent_of_the_mean_size": 36.6, "mean_absolute_difference_in_changes_between_members_as_percent_of_their_mean_size": 45.0}}}, {"quantity": "the largest rise on the whole way from the reactants to the products, any desorption included, in eV", "methods_and_checks": ["Plane-wave PAW DFT on slabs in the DFT code, with no zero-point terms. A learned potential proposed the structures, r²SCAN+rVV10 converged them, and any other method is a single point on those. This sort of step missed our check against measurements. Against 4 measured apparent activation energies, of silanes with silica's OH and of water with Al–CH₃, with zero-point terms added, r²SCAN+rVV10 was off by 0.27 eV on average (31% of their mean size), and too low in 2. On the same structures the error was 0.26 eV (30%) in HSE06-D3(BJ), 0.28 eV (33%) in rev-vdW-DF2, 0.48 eV (56%) in RPBE. Of 5 differences over 0.3 eV between those cases, r²SCAN+rVV10 had the right sign in 3, and was off by 0.45 eV (55%) on average. One reference was measured in supercritical CO₂, and one is our slope through two measured rates. No barrier of a metal precursor, or on a nitride, was checked. As a rough test of energies, one molecule's ligand exchanges in r²SCAN+rVV10 released this share of a whole cycle's measured heat, which includes the film's condensation: 72% for Al₂O₃. RPBE has no dispersion term, so can put a state that dispersion binds, as it does a large adsorbed molecule, far too high. The methods' agreement is therefore also counted without it."], "members": [{"member": "Cl", "note": "Its own record lists a doubt. Its barrier is out of a deeper well, in which a ligand has passed to the surface.", "r²SCAN+rVV10": 1.16, "HSE06-D3(BJ)": 1.15, "rev-vdW-DF2": 0.96, "RPBE": 0.58, "ωB97M-V": 1.11}, {"member": "NMe₂", "note": "Its own record lists a doubt.", "r²SCAN+rVV10": 0.49, "HSE06-D3(BJ)": 0.27, "rev-vdW-DF2": 0.39, "RPBE": 1.29, "ωB97M-V": 0.4}, {"member": "OiPr", "note": "Its own record lists a doubt. Its largest rise ends at a product far above its lowest.", "r²SCAN+rVV10": 0.9, "HSE06-D3(BJ)": 0.66, "rev-vdW-DF2": 0.66, "RPBE": 1.53, "ωB97M-V": 0.9}], "agreement": {"margin": 0.03, "all methods but RPBE": {"on_each_member's_sign": {"agree": 3, "disagree": 0}, "on_each_pair's_order": {"agree": 3, "disagree": 0}}, "all methods": {"on_each_member's_sign": {"agree": 3, "disagree": 0}, "on_each_pair's_order": {"agree": 1, "disagree": 2}}, "HSE06-D3(BJ) against r²SCAN+rVV10": {"on_each_member's_sign": {"agree": 3, "disagree": 0}, "on_each_pair's_order": {"agree": 3, "disagree": 0}, "mean_difference": -0.157, "mean_absolute_difference_as_percent_of_the_mean_size": 18.4, "mean_absolute_difference_in_changes_between_members_as_percent_of_their_mean_size": 34.3}, "rev-vdW-DF2 against r²SCAN+rVV10": {"on_each_member's_sign": {"agree": 3, "disagree": 0}, "on_each_pair's_order": {"agree": 3, "disagree": 0}, "mean_difference": -0.18, "mean_absolute_difference_as_percent_of_the_mean_size": 21.2, "mean_absolute_difference_in_changes_between_members_as_percent_of_their_mean_size": 20.9}, "ωB97M-V against r²SCAN+rVV10": {"on_each_member's_sign": {"agree": 3, "disagree": 0}, "on_each_pair's_order": {"agree": 3, "disagree": 0}, "mean_difference": -0.0467, "mean_absolute_difference_as_percent_of_the_mean_size": 5.5, "mean_absolute_difference_in_changes_between_members_as_percent_of_their_mean_size": 13.4}, "RPBE against r²SCAN+rVV10": {"on_each_member's_sign": {"agree": 3, "disagree": 0}, "on_each_pair's_order": {"agree": 1, "disagree": 2}, "mean_difference": 0.283, "mean_absolute_difference_as_percent_of_the_mean_size": 78.8, "mean_absolute_difference_in_changes_between_members_as_percent_of_their_mean_size": 206.0}}}, {"quantity": "the saddle's energy from the gas, in eV", "methods_and_checks": ["Plane-wave PAW DFT on slabs in the DFT code, with no zero-point terms. A learned potential proposed the structures, r²SCAN+rVV10 converged them, and any other method is a single point on those. This sort of step missed our check against measurements. Against 4 measured apparent activation energies, of silanes with silica's OH and of water with Al–CH₃, with zero-point terms added, r²SCAN+rVV10 was off by 0.27 eV on average (31% of their mean size), and too low in 2. On the same structures the error was 0.26 eV (30%) in HSE06-D3(BJ), 0.28 eV (33%) in rev-vdW-DF2, 0.48 eV (56%) in RPBE. Of 5 differences over 0.3 eV between those cases, r²SCAN+rVV10 had the right sign in 3, and was off by 0.45 eV (55%) on average. One reference was measured in supercritical CO₂, and one is our slope through two measured rates. No barrier of a metal precursor, or on a nitride, was checked. As a rough test of energies, one molecule's ligand exchanges in r²SCAN+rVV10 released this share of a whole cycle's measured heat, which includes the film's condensation: 72% for Al₂O₃. RPBE has no dispersion term, so can put a state that dispersion binds, as it does a large adsorbed molecule, far too high. The methods' agreement is therefore also counted without it."], "members": [{"member": "Cl", "note": "Its own record lists a doubt. Its barrier is out of a deeper well, in which a ligand has passed to the surface.", "r²SCAN+rVV10": -1.36, "HSE06-D3(BJ)": -1.42, "rev-vdW-DF2": -1.02, "RPBE": 0.34, "ωB97M-V": -1.37}, {"member": "NMe₂", "note": "Its own record lists a doubt.", "r²SCAN+rVV10": -1.1, "HSE06-D3(BJ)": -0.98, "rev-vdW-DF2": -0.86, "RPBE": 1.29, "ωB97M-V": -0.94}, {"member": "OiPr", "note": "Its own record lists a doubt. Its largest rise ends at a product far above its lowest.", "r²SCAN+rVV10": -1.87, "HSE06-D3(BJ)": -1.59, "rev-vdW-DF2": -1.34, "RPBE": 1.53, "ωB97M-V": -1.82}], "agreement": {"margin": 0.03, "all methods but RPBE": {"on_each_member's_sign": {"agree": 3, "disagree": 0}, "on_each_pair's_order": {"agree": 3, "disagree": 0}}, "all methods": {"on_each_member's_sign": {"agree": 0, "disagree": 3}, "on_each_pair's_order": {"agree": 1, "disagree": 2}}, "HSE06-D3(BJ) against r²SCAN+rVV10": {"on_each_member's_sign": {"agree": 3, "disagree": 0}, "on_each_pair's_order": {"agree": 3, "disagree": 0}, "mean_difference": 0.113, "mean_absolute_difference_as_percent_of_the_mean_size": 10.6, "mean_absolute_difference_in_changes_between_members_as_percent_of_their_mean_size": 44.2}, "rev-vdW-DF2 against r²SCAN+rVV10": {"on_each_member's_sign": {"agree": 3, "disagree": 0}, "on_each_pair's_order": {"agree": 3, "disagree": 0}, "mean_difference": 0.37, "mean_absolute_difference_as_percent_of_the_mean_size": 25.6, "mean_absolute_difference_in_changes_between_members_as_percent_of_their_mean_size": 37.7}, "ωB97M-V against r²SCAN+rVV10": {"on_each_member's_sign": {"agree": 3, "disagree": 0}, "on_each_pair's_order": {"agree": 3, "disagree": 0}, "mean_difference": 0.0667, "mean_absolute_difference_as_percent_of_the_mean_size": 5.1, "mean_absolute_difference_in_changes_between_members_as_percent_of_their_mean_size": 22.1}, "RPBE against r²SCAN+rVV10": {"on_each_member's_sign": {"agree": 0, "disagree": 3}, "on_each_pair's_order": {"agree": 1, "disagree": 2}, "mean_difference": 2.5, "mean_absolute_difference_as_percent_of_the_mean_size": 173.0, "mean_absolute_difference_in_changes_between_members_as_percent_of_their_mean_size": 220.8}}}, {"quantity": "the adsorption energy, in eV", "methods_and_checks": ["Plane-wave PAW DFT on slabs in the DFT code, with no zero-point terms. A learned potential proposed the structures, r²SCAN+rVV10 converged them, and any other method is a single point on those. This sort of step missed our check against measurements. Against 4 measured apparent activation energies, of silanes with silica's OH and of water with Al–CH₃, with zero-point terms added, r²SCAN+rVV10 was off by 0.27 eV on average (31% of their mean size), and too low in 2. On the same structures the error was 0.26 eV (30%) in HSE06-D3(BJ), 0.28 eV (33%) in rev-vdW-DF2, 0.48 eV (56%) in RPBE. Of 5 differences over 0.3 eV between those cases, r²SCAN+rVV10 had the right sign in 3, and was off by 0.45 eV (55%) on average. One reference was measured in supercritical CO₂, and one is our slope through two measured rates. No barrier of a metal precursor, or on a nitride, was checked. As a rough test of energies, one molecule's ligand exchanges in r²SCAN+rVV10 released this share of a whole cycle's measured heat, which includes the film's condensation: 72% for Al₂O₃. RPBE has no dispersion term, so can put a state that dispersion binds, as it does a large adsorbed molecule, far too high. The methods' agreement is therefore also counted without it."], "members": [{"member": "Cl", "note": "Its own record lists a doubt. Its barrier is out of a deeper well, in which a ligand has passed to the surface.", "r²SCAN+rVV10": -1.85, "HSE06-D3(BJ)": -1.96, "rev-vdW-DF2": -1.5, "RPBE": -0.2, "ωB97M-V": -1.87}, {"member": "NMe₂", "note": "Its own record lists a doubt.", "r²SCAN+rVV10": -1.18, "HSE06-D3(BJ)": -1.1, "rev-vdW-DF2": -0.93, "RPBE": 1.03, "ωB97M-V": -1.11}, {"member": "OiPr", "note": "Its own record lists a doubt. Its largest rise ends at a product far above its lowest.", "r²SCAN+rVV10": -1.95, "HSE06-D3(BJ)": -1.69, "rev-vdW-DF2": -1.41, "RPBE": 1.42, "ωB97M-V": -1.95}], "agreement": {"margin": 0.03, "all methods but RPBE": {"on_each_member's_sign": {"agree": 3, "disagree": 0}, "on_each_pair's_order": {"agree": 2, "disagree": 1}}, "all methods": {"on_each_member's_sign": {"agree": 1, "disagree": 2}, "on_each_pair's_order": {"agree": 1, "disagree": 2}}, "HSE06-D3(BJ) against r²SCAN+rVV10": {"on_each_member's_sign": {"agree": 3, "disagree": 0}, "on_each_pair's_order": {"agree": 2, "disagree": 1}, "mean_difference": 0.0767, "mean_absolute_difference_as_percent_of_the_mean_size": 9.0, "mean_absolute_difference_in_changes_between_members_as_percent_of_their_mean_size": 48.1}, "rev-vdW-DF2 against r²SCAN+rVV10": {"on_each_member's_sign": {"agree": 3, "disagree": 0}, "on_each_pair's_order": {"agree": 2, "disagree": 1}, "mean_difference": 0.38, "mean_absolute_difference_as_percent_of_the_mean_size": 22.9, "mean_absolute_difference_in_changes_between_members_as_percent_of_their_mean_size": 37.7}, "ωB97M-V against r²SCAN+rVV10": {"on_each_member's_sign": {"agree": 3, "disagree": 0}, "on_each_pair's_order": {"agree": 3, "disagree": 0}, "mean_difference": 0.0167, "mean_absolute_difference_as_percent_of_the_mean_size": 1.8, "mean_absolute_difference_in_changes_between_members_as_percent_of_their_mean_size": 11.7}, "RPBE against r²SCAN+rVV10": {"on_each_member's_sign": {"agree": 1, "disagree": 2}, "on_each_pair's_order": {"agree": 1, "disagree": 2}, "mean_difference": 2.41, "mean_absolute_difference_as_percent_of_the_mean_size": 145.2, "mean_absolute_difference_in_changes_between_members_as_percent_of_their_mean_size": 223.4}}}, {"quantity": "the reaction energy, in eV", "methods_and_checks": ["Plane-wave PAW DFT on slabs in the DFT code, with no zero-point terms. A learned potential proposed the structures, r²SCAN+rVV10 converged them, and any other method is a single point on those. This sort of step missed our check against measurements. Against 4 measured apparent activation energies, of silanes with silica's OH and of water with Al–CH₃, with zero-point terms added, r²SCAN+rVV10 was off by 0.27 eV on average (31% of their mean size), and too low in 2. On the same structures the error was 0.26 eV (30%) in HSE06-D3(BJ), 0.28 eV (33%) in rev-vdW-DF2, 0.48 eV (56%) in RPBE. Of 5 differences over 0.3 eV between those cases, r²SCAN+rVV10 had the right sign in 3, and was off by 0.45 eV (55%) on average. One reference was measured in supercritical CO₂, and one is our slope through two measured rates. No barrier of a metal precursor, or on a nitride, was checked. As a rough test of energies, one molecule's ligand exchanges in r²SCAN+rVV10 released this share of a whole cycle's measured heat, which includes the film's condensation: 72% for Al₂O₃. RPBE has no dispersion term, so can put a state that dispersion binds, as it does a large adsorbed molecule, far too high. The methods' agreement is therefore also counted without it."], "members": [{"member": "Cl", "note": "Its own record lists a doubt. Its barrier is out of a deeper well, in which a ligand has passed to the surface.", "r²SCAN+rVV10": -1.41, "HSE06-D3(BJ)": -1.53, "rev-vdW-DF2": -1.06, "RPBE": 0.11, "ωB97M-V": -1.58}, {"member": "NMe₂", "note": "Its value was withheld."}, {"member": "OiPr", "note": "Its own record lists a doubt. In RPBE another of its products lies lower. Its largest rise ends at a product far above its lowest.", "r²SCAN+rVV10": -1.95, "HSE06-D3(BJ)": -1.86, "rev-vdW-DF2": -1.45, "RPBE": 0.6, "ωB97M-V": -2.08}], "agreement": {"margin": 0.03, "all methods but RPBE": {"on_each_member's_sign": {"agree": 2, "disagree": 0}, "on_each_pair's_order": {"agree": 1, "disagree": 0}}, "all methods": {"on_each_member's_sign": {"agree": 0, "disagree": 2}, "on_each_pair's_order": {"agree": 0, "disagree": 1}}, "HSE06-D3(BJ) against r²SCAN+rVV10": {"on_each_member's_sign": {"agree": 2, "disagree": 0}, "on_each_pair's_order": {"agree": 1, "disagree": 0}, "mean_difference": -0.015, "mean_absolute_difference_as_percent_of_the_mean_size": 6.2, "mean_absolute_difference_in_changes_between_members_as_percent_of_their_mean_size": 38.9}, "rev-vdW-DF2 against r²SCAN+rVV10": {"on_each_member's_sign": {"agree": 2, "disagree": 0}, "on_each_pair's_order": {"agree": 1, "disagree": 0}, "mean_difference": 0.425, "mean_absolute_difference_as_percent_of_the_mean_size": 25.3, "mean_absolute_difference_in_changes_between_members_as_percent_of_their_mean_size": 27.8}, "ωB97M-V against r²SCAN+rVV10": {"on_each_member's_sign": {"agree": 2, "disagree": 0}, "on_each_pair's_order": {"agree": 1, "disagree": 0}, "mean_difference": -0.15, "mean_absolute_difference_as_percent_of_the_mean_size": 8.9, "mean_absolute_difference_in_changes_between_members_as_percent_of_their_mean_size": 7.4}, "RPBE against r²SCAN+rVV10": {"on_each_member's_sign": {"agree": 0, "disagree": 2}, "on_each_pair's_order": {"agree": 0, "disagree": 1}, "mean_difference": 2.04, "mean_absolute_difference_as_percent_of_the_mean_size": 121.1, "mean_absolute_difference_in_changes_between_members_as_percent_of_their_mean_size": 190.7}}}]}